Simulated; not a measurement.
{"formula": "LiNbO3", "space_group": "R3c", "property": "point defect", "of": {"defect": "As on Nb's site"}, "method": {"name": "r²SCAN supercell at one k-point, searched from several starting structures in PBEsol, relaxed in VASP, given its energies by single points in our DFT code, corrected for its size, and set against HSE06's band edges, with VASP's changes of energy in a larger supercell of 190 atoms", "program": "VASP 6.6.1 for the supercells' structures, with our DFT code for their energies, our DFT code for the band edges and the permittivity, and pydefect 0.10.1 for the correction", "known_error": "This sort of defect wasn't checked systematically, but donors' levels deeper than 0.1 eV were 0.4 eV from measured ones on average, and anion vacancies' 0.6 eV, and localised holes were up to 0.8 eV too deep; formation energies were 0.5 eV off for Schottky and Frenkel pairs, nearly all in halides, and a like calculation of neutral oxygen vacancies was 0.8 eV off; those tests had no larger supercell. All those tests but the oxygen vacancies' had VASP's energies for the supercells, and not our DFT code's. The cells weren't relaxed again in our DFT code, which would usually change the energies only slightly. A capture's relaxation and emission peak are more sensitive to that."}, "notes": ["Charges from +4 to −2 were calculated, in a supercell of 80 atoms whose images lie 10.3 Å apart. There, at one mean-value k-point, away from Γ, VASP relaxed 43 defect structures with PBEsol, and then, with r²SCAN, the best at each charge that the defect held. A relaxation stops, often at its first step in the second functional, once it is predicted to gain under 4 meV more in the first or 8 meV in the second, and that gain is counted. One that runs out of steps may have up to 50 meV left. The size correction (after Kumagai and Oba) uses a static permittivity of 24 to 39 by axis.", "The remaining notes are on the crystal's structure and ground state.", "In a wide-gap oxide of Ti, V, Nb, Ta, Mo or W, the gap in r²SCAN is typically 0 to 15% below the measured edge of absorption, by our tests."], "values": {"host_band_gap_eV": 5.03, "stable_charges": [4, 1, 0, -2], "transition_levels": [{"charges": "+4/+1", "above_valence_band_eV": 1.26, "below_conduction_band_eV": 3.77}, {"charges": "+1/0", "above_valence_band_eV": 1.28, "below_conduction_band_eV": 3.75, "kind": "hole localised at the defect"}, {"charges": "0/-2", "above_valence_band_eV": 3.62, "below_conduction_band_eV": 1.42}], "formation_energy_with_fermi_level_at_valence_band_top_eV": {"+4": -3.61, "+3": -2.19, "+2": -0.81, "+1": 0.18, "0": 1.46, "-1": 5.38, "-2": 8.69}, "formation_energy_with_fermi_level_in_mid_gap_eV": 1.46, "growth_for_these_energies": {"favours_the_defect": "most", "chemical_potentials_from_elements_at_0_K_eV": {"As": 0.0, "Nb": -4.87}, "in_equilibrium_with": ["solid LiNb₃O₈ from the Materials Project", "solid Li₃AsO₄ from the Materials Project"]}, "unpaired_electrons": {"+4": 0, "+1": 1, "0": 0, "-2": 0}}, "structure": {"cell": {"a": 5.137, "c": 13.885}, "sites": [["Li", "6a", 0, 0, 0], ["Nb", "6a", 0, 0, 0.2178], ["O", "18b", 0.0448, 0.3436, 0.2808]], "relaxed_in": "r²SCAN", "starting_structure": "a measured one from the Crystallography Open Database"}, "ground_state": {"method": "r²SCAN", "program": "our DFT code", "energy_above_hull_meV_per_atom": 0, "magnetic_order": "none"}, "notes_on_the_results": {"notes": ["Aligned by the mean electrostatic potential, HSE06's valence-band top lies 0.72 eV below r²SCAN's, and its conduction-band bottom 0.37 eV above r²SCAN's, whose gap is 3.94 eV with the supercell's settings. Unless it is said below, a deep level stays put while those edges move, so its depth changes by that edge's shift.", "The formation energies and levels are from single points in our DFT code with r²SCAN, at the same k-point, on the structures that VASP relaxed: the perfect cell's and the defect's at charges of +4, +3, +2, +1, 0, −1 and −2, and also as the trapped hole distorts it. The elements' energies are our DFT code's too, as the chemical potentials are. The structures, the spins, the orbitals that decide which states count, the changes in the larger supercell and the relaxation that follows a capture are VASP's. So are r²SCAN's own gap and band edges above, and the energy by which the perfect crystal traps a carrier, which therefore compares only roughly with the energies here.", "With r²SCAN, VASP also relaxed the states that are stable or nearly so in a larger supercell, of 190 atoms whose images lie 13.7 Å apart, and corrected them likewise. That changed their energies by +0.03 eV at +4, +0.03 eV at +3, +0.01 eV at +2, −0.03 eV at +1, −0.01 eV at +1 with the hole trapped, −0.03 eV at 0, −0.02 eV at −1 and −0.01 eV at −2. The results include those changes, while the structures, the relaxation that follows a capture and any other state's energy are the first cell's. Counting from the valence-band top, the first cell alone gave (+4/+1) at 1.28 eV; (+1/0) at 1.29 eV; (0/−2) at 3.61 eV.", "The level (+4/+1) takes more than one electron at once (negative U), and there the charge +3 lies 0.15 eV higher and +2 lies 0.27 eV higher. At the level (+1/0) the hole is localised on a single O (one with 1 As, 2 Li and 1 Nb neighbours). Its energy is taken from the orbital that it empties, in the distorted cell with that orbital filled, since r²SCAN would spread it out, and moves with the valence-band top from r²SCAN to HSE06. The level (0/−2) takes more than one electron at once (negative U), and there the charge −1 lies 0.30 eV higher.", "At a charge of 0, it has 6 O at 1.79 to 1.96 Å, where Nb had 6 O at 1.88 to 2.14 Å. At a charge of −2, it has 3 O at 1.85 Å, where Nb had 6 O at 1.88 to 2.14 Å (of which 3 O are now 2.46 Å away). At a charge of +4, it has 4 O at 1.67 to 1.80 Å, where Nb had 6 O at 1.88 to 2.14 Å (of which 2 O are now 2.54 to 2.66 Å away), and lies 1.0 Å off the site, and one O atom has moved 1.7 Å off its site, and two O have formed a bond of 1.46 Å. At a charge of +1 the defect has the localised hole. 73% of its orbital is on one O, with 9% on another O nearby. The first O's bond to As, of 1.79 Å, lengthens by 0.06 Å, its 2 bonds to Li, of 2.04 to 2.16 Å, lengthen by between 0.03 and 0.26 Å, and its bond to Nb, of 2.16 Å, lengthens by 0.26 Å. The O moves 0.20 Å relative to those neighbours.", "At a charge of +2 it or the atoms near it can rearrange, but the best such structure that was found misses being stable by 0.27 eV where it comes nearest: it has 6 O at 1.72 to 2.14 Å, where Nb had 6 O at 1.88 to 2.14 Å, and lies 0.3 Å off the site, and one O atom has moved 0.9 Å off its site, and two O have formed a bond of 1.54 Å.", "No figures are given for its capture of a hole at a charge of −2, since this study doesn't settle them.", "By this method a hole also traps itself in the perfect crystal, by 0.73 eV, so no more than the rest of its depth binds it to the defect.", "O₂ is taken as no richer than at 1000 K and 1 bar, and all else is at 0 K. With the Fermi level less than 0.90 eV above the valence-band top, or less than 0.69 eV below the conduction-band bottom, its energy is below zero, so it would form until it had pushed the Fermi level back.", "By this method, but for the move of the valence-band top to HSE06's, the last hole at a charge of +4 is bound hardly more deeply, if at all, than one that traps itself in the perfect crystal, which gains 0.73 eV with its self-interaction avoided. So it may belong or pass to the host, and that charge may not be stable. An electron that might trap itself beside it wasn't sought. This As has no valence electron left to give once the defect's charge is 0, so at +4 the further holes are on the host's atoms. Only the nearest neighbours are listed, so longer bonds may be left out. In such a compound of Nb, HSE06's gap may be too wide as well as too narrow, and the levels' depths err with it. The edges' error also passes into the formation energies of charged states, and of those with a shallow or localised carrier.", "The functionals r²SCAN, HSE06 and DD-RSH-CAM agree that this defect can turn positive (a donor level) or negative (an acceptor level), but not on its charges: in r²SCAN it is stable at a charge of +4, +1, 0 and −2; in HSE06 at +4, 0 and −2; in DD-RSH-CAM at +4, +2, 0 and −2. A level counts here however deep it is, and needn't dope the crystal. The one level that can be compared is (0/−2): r²SCAN, HSE06 and DD-RSH-CAM put it 72%, 72% and 72% of the way up their gaps, and differ by under 1% of the gap. These results aren't independent: each hybrid starts from r²SCAN's structures and spins and tries no other charge, and r²SCAN takes HSE06's band edges. The programs differ too, since r²SCAN's energies are our DFT code's and a hybrid's are VASP's, which can account for part of any disagreement. In r²SCAN, the two programs put this defect's levels up to 0.13 eV apart, or 2.5% of the gap."]}, "run_times": {"this_property": ["Our DFT code, r²SCAN single point, 10 runs: from 6 s (10 atoms, 108 k-points) to 81 s (80 atoms, 1 k-point) on 4 vCPUs, summing to 5.2 min.", "Our DFT code, HSE06 single point with band energies (10 atoms, 4×4×4 k-mesh, bands at 5 k-points): 23 s on 16 vCPUs (AMD EPYC).", "Our DFT code, r²SCAN single point with band energies, 2 runs (10 atoms, 6×6×6 k-mesh): 8 s (bands at 4 k-points) and 19 s (bands at 18 k-points) on 4 vCPUs.", "Our DFT code, r²SCAN DFPT Γ-point phonons, permittivity and Born charges with their ground state (10 atoms, 108 k-points, further k-points of its own for the field's response): 26 s on 4 vCPUs (AMD EPYC 9R45).", "pydefect, finite-size charge corrections, 62 runs: 2 to 4 s each on 4 vCPUs, summing to 2.5 min.", "Its runs, timed or not, include those on the perfect crystal, and any on an element, but not those behind its hull of competing phases."]}}